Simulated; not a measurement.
{"formula": "Sr3TaO6", "space_group": "P2_1/c", "property": "effective masses", "method": {"name": "HSE06 without spin–orbit coupling or phonons, as the bare bands' conductivity masses, averaged over each edge's carriers at 300 K", "program": "dft"}, "notes": ["Spin–orbit coupling on its heavy atoms can change the masses markedly.", "The remaining notes are on the crystal's structure and ground state.", "Without a U, r²SCAN can turn an insulating oxide or halide with moments into a metal.", "r²SCAN can give a metal moments that are too large, or that the real one lacks, and can choose the wrong order."], "caution": "Some of these results are doubtful; see the notes after them.", "values": {"electron_mass_mₑ": 0.68, "electron_mass_in_the_lightest_direction_mₑ": 0.39, "electron_mass_in_the_heaviest_direction_mₑ": 1.4, "electron_density_of_states_mass_mₑ": 0.41, "effective_density_of_conduction_states_at_300_K_per_cm3": 6.7e+18, "hole_mass_mₑ": 2.1, "hole_mass_in_the_lightest_direction_mₑ": 1.4, "hole_mass_in_the_heaviest_direction_mₑ": 3.1, "hole_density_of_states_mass_mₑ": 4.5, "effective_density_of_valence_states_at_300_K_per_cm3": 2.4e+20}, "structure": {"cell": {"a": 5.888, "b": 6.158, "c": 10.215, "beta": 124.6}, "sites": [["Sr", "2a", 0, 0, 0], ["Sr", "4e", 0.2227, 0.0535, 0.7415], ["Ta", "2d", 0.5, 0, 0.5], ["O", "4e", 0.1799, 0.1771, 0.4525], ["O", "4e", 0.2587, 0.7358, 0.4293], ["O", "4e", 0.3917, 0.0537, 0.2792]], "relaxed_in": "r²SCAN", "starting_structure": "a calculated one from the Alexandria database"}, "ground_state": {"method": "r²SCAN", "program": "dft", "energy_above_hull_meV_per_atom": 83, "magnetic_order": "ferromagnetic", "kind_of_order_is_decided_in_this_method": false}, "notes_on_the_results": {"notes": ["Electrons at 300 K, from the DFT code's levels in HSE06, without spin–orbit coupling, which isn't set up here for magnets. The sums are on a k-mesh of 3,072 points, which is filled where there are carriers. HSE06's levels were found at 161 distinct points, and give a gap of 0.35 eV. The electrons lie in one valley at Γ.", "Over all their valleys, the conductivity mass is 0.39 mₑ at 8° from the normal to the ab plane, 0.87 along b and 1.37 at 8° from a, with a harmonic mean of 0.68. The density-of-states mass is 0.41 mₑ, and so the complexity factor is 0.5, which is that mass over the conductivity mass's harmonic mean in all three directions, both unrounded, to the power 3/2. Among the calculated states within 0.1 eV of the edge, the next band of its spin lies at least 0.26 eV higher at the same wavevector.", "The electrons' edge is of the minority spin. The density-of-states mass is that of one band with both spins which would hold as many carriers. The masses are averaged over any magnetic domains, with the moments held in their order, which a real crystal may have lost at 300 K.", "The least direct gap is only 0.35 eV. Light masses often go nearly as that gap, and then share HSE06's error in it. Their mean at 300 K can be well above the mass at the edge itself.", "Holes at 300 K, from the DFT code's levels in HSE06, without spin–orbit coupling, which isn't set up here for magnets. The sums are on a k-mesh of 2,880 points, which is filled where there are carriers. HSE06's levels were found at 1,397 distinct points, and give a gap of 0.35 eV. The holes lie in one valley at Γ. The valley that holds the edge is spread out in k, with states within 26 meV of the edge up to 0.38 Å⁻¹ from it.", "Over all their valleys, the conductivity mass is 1.35 mₑ at 22° from the normal to the ab plane, 2.56 along b and 3.12 at 22° from a, with a harmonic mean of 2.07. The density-of-states mass is 4.52 mₑ, and so the complexity factor is 3.2, which is that mass over the conductivity mass's harmonic mean in all three directions, both unrounded, to the power 3/2. Somewhere among the calculated states within 0.1 eV of the edge, the band meets the next of its spin.", "The holes' edge is of the minority spin. The density-of-states mass is that of one band with both spins which would hold as many carriers. The masses are averaged over any magnetic domains, with the moments held in their order, which a real crystal may have lost at 300 K.", "The remaining notes are on the crystal's structure and ground state.", "The magnetic order is undecided, since the lowest states are too close to rank with confidence."], "on_the_method": {"known_error": "We have no test on magnets or on so narrow a gap, and in our tests on 15 crystals without moments and with gaps over 1 eV, HSE06's electron masses were typically 10% from the measured ones, while holes' are less sure."}}, "run_times": {"this_property": ["HSE06 single point with band energies, 210 runs (20 atoms, 60 k-points, spin-polarised): from 6.5 min (bands at 8 k-points) to 26 min (bands at 7 k-points) on 16 vCPUs, summing to 40 h.", "PBEsol+U single point (20 atoms, 8 k-points, spin-polarised): 8 s on 4 vCPUs (AMD EPYC).", "HSE06 single point (20 atoms, 60 k-points, spin-polarised): 6.2 min on 16 vCPUs (AMD EPYC).", "Together these used 646 vCPU-hours."]}}